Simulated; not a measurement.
{"formula": "PbHgBr2", "space_group": "R-3m", "property": "electric field gradients and quadrupole couplings", "method": {"name": "r²SCAN+rVV10", "program": "dft", "known_error": "These runs use's own PAW data, which differ from the ground state's."}, "notes": ["The gradients are for atoms at rest. Vzz is the tensor's principal value of largest size. A coupling is the size of eQVzz/h, for the isotope's tabulated quadrupole moment Q (Stone, IAEA, INDC(NDS)-0833, 2021).", "Spin–orbit coupling is left out, which can move the gradients at and beside Pb and Hg. In our tests it moved some heavy elements' by next to nothing, and Bi's in Bi₂Se₃ by over half.", "We haven't compared a gradient at Pb and Hg with measurement, so the known error doesn't cover it.", "The remaining notes are on the crystal's structure and ground state.", "Without spin–orbit coupling, the gap in r²SCAN+rVV10 of a compound of Pb, Bi or Po can be far wider than the real one, as it is in PbTe and Bi₂Te₃.", "With spin–orbit coupling a gap in r²SCAN+rVV10 is usually too narrow, so it needn't be nearer the real one than the gap without."], "caution": "The crystal's structure or ground state is in some doubt; see the notes after the results.", "values": {"sites": {"Pb": {"Vzz_1e21_V_per_m2": 4.27, "asymmetry": 0.0}, "Hg": {"Vzz_1e21_V_per_m2": -0.66, "asymmetry": 0.0, "Vzz_axis": "along c", "isotope": "201Hg", "quadrupole_coupling_size_MHz": 6.14, "highest_NQR_line_MHz": 3.07}, "Br": {"Vzz_1e21_V_per_m2": 0.45, "asymmetry": 0.0, "isotope": "79Br", "quadrupole_coupling_size_MHz": 3.36, "highest_NQR_line_MHz": 1.68}}}, "structure": {"cell": {"a": 4.321, "c": 27.202}, "sites": [["Pb", "3a", 0, 0, 0], ["Hg", "3b", 0, 0, 0.5], ["Br", "6c", 0, 0, 0.27]], "relaxed_in": "r²SCAN+rVV10", "starting_structure": "a calculated one from the Alexandria database"}, "ground_state": {"method": "r²SCAN+rVV10", "program": "dft", "energy_above_hull_meV_per_atom": 132, "magnetic_order": "none"}, "notes_on_the_results": {"notes": ["The remaining notes are on the crystal's structure and ground state.", "The crystal's strongest bonds, judged by their lengths, formed layers before its relaxation, and now form a three-dimensional network."]}, "run_times": {"this_property": ["r²SCAN+rVV10 single point with electric field gradients (4 atoms, 338 k-points): 8 s on 4 vCPUs (Intel Xeon)."]}}